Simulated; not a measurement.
{"formula": "MgNiAu2O6", "space_group": "C2/c", "property": "orbital make-up of the electronic states", "method": {"name": "r²SCAN+U (U = 2.4 eV on Ni), with Löwdin's projections of the states", "program": "our DFT code", "known_error": "In our tests on eleven compounds of Cr to Ni, VASP's U, which acts on other orbitals than our DFT code's, gave the d states 1 to 9 points more of the valence edge, in one made the lowest empty state another band's, and moved the d states' centre up by up to 0.4 eV and the anion's p down by up to 0.6 in the five where those were compared, while another choice of orbitals often changes a share by 10 to 60% of itself."}, "notes": ["Our DFT code projects the states on free atoms' orbitals, made orthogonal by Löwdin's method, and our own script averages over energy, so counts and shares are approximate.", "A shell's centre is the mean energy of the middle 80% of its filled states, over all its element's atoms, and its marks are the means around their 10% and 90% points. Its count includes its share of the bonds, so a formally empty shell has one too.", "What a shell has below the lowest energy that is counted, as in the 2s bands of N, O and F, is left out, so its count can be short.", "Energies are from the Fermi level, and states are counted down to −12 eV. A shell may have gaps between its marks, so its centre is a mean and needn't be a level. Weight in a distant band can pull a mark far out, and the centre too.", "The U lowers the filled states of the shell that it acts on and raises the empty ones, so these figures depend on its size.", "Densities of states are of both spins, and are converged to about 5%, except beside narrow peaks and in dips. Those at the Fermi level are averaged over about 0.1 eV, so beside a steep edge they take in its tail.", "The rest of the states lies in shells that aren't named, such as most elements' outer s, or in no orbital, as between the atoms. Most metals' empty p shells aren't projected on, so their neighbours' counts and shares take in part of that weight.", "These states are calculated without spin–orbit coupling, which would split Au 5d.", "The remaining notes are on the crystal's structure and ground state.", "r²SCAN+U can choose the wrong magnetic order, or give one to a crystal that really has none."], "caution": "The crystal's structure or ground state is in some doubt; see the notes after the results.", "values": {"filled_shells": {"Ni 3d": {"electrons_per_atom": 8.1, "centre_eV": -3.23, "lower_mark_eV": -5.7, "upper_mark_eV": -1.3}, "Au 5d": {"electrons_per_atom": 8.6, "centre_eV": -4.42, "lower_mark_eV": -7.0, "upper_mark_eV": -1.4}, "O 2p": {"electrons_per_atom": 5.0, "centre_eV": -3.29, "lower_mark_eV": -6.6, "upper_mark_eV": -0.8}}, "states_at_the_fermi_level_per_eV_per_atom": 0.33, "mean_states_per_eV_per_atom_in_ranges_from_the_fermi_level": {"−1.5 to 0 eV": 0.68, "−0.3 to 0 eV": 0.33, "0 to 0.3 eV": 0.21, "0 to 1.5 eV": 0.13}, "shares_at_the_fermi_level_percent": {"O 2p": 72, "Au 5d": 18, "Ni 3d": 6, "the rest": 3}, "states_at_the_fermi_level_per_eV_per_atom_of_its_element": {"Ni 3d": 0.21, "Au 5d": 0.3, "O 2p": 0.4}}, "structure": {"cell": {"a": 9.96, "b": 9.462, "c": 4.948, "beta": 90.96}, "sites": [["Mg", "4e", 0, 0.1083, 0.25], ["Ni", "4e", 0, 0.5952, 0.25], ["Au", "8f", 0.2507, 0.1471, 0.7307], ["O", "8f", 0.1107, 0.0584, 0.9293], ["O", "8f", 0.1064, 0.4451, 0.0677], ["O", "8f", 0.1118, 0.2546, 0.5071]], "relaxed_in": "r²SCAN+U (U = 2.4 eV on Ni)", "starting_structure": "a calculated one from the Alexandria database"}, "ground_state": {"method": "r²SCAN+U", "program": "our DFT code", "energy_above_hull_meV_per_atom": 136, "magnetic_order": "ferrimagnetic"}, "notes_on_the_results": {"notes": ["Within 1.5 eV of the Fermi level the density of states, per eV and atom and averaged over about 0.1 eV, is highest (0.96) at −1.25 eV. Within 1.5 eV of the Fermi level it is lowest (0.000) at +1.35 eV.", "The remaining notes are on the crystal's structure and ground state.", "The electrons with a U may settle in several states, and this is the lowest that a search found in this cell.", "The crystal comes out as a metal with its U, which suits insulators: a U favours moments, and an order of charges or orbitals that would open a gap can be missed."]}, "run_times": {"this_property": ["Our DFT code, r²SCAN+U single point with density of states (20 atoms, 175 k-points, 1,300-point k-mesh for the density of states, spin-polarised): 2.6 min on 16 vCPUs (AMD EPYC)."]}}